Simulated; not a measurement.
{"step": "WO2Cl* → WOCl* + O*", "face": "W(110)", "about": "Part of a network of reactions for the thermal atomic layer deposition of W on itself. The slab was cut from the crystal at rev-vdW-DF2's lattice (a = 3.172 Å), and is 6.7 Å thick, with its lowest 50% of atoms held. In rev-vdW-DF2's tests of this slab with Cl, CO and an adatom, a finer k-mesh than the energies' moved an energy of adsorption by up to 0.04 eV (2.1%), a wider cell (where the site was the same) by 0.010 eV (0.5%), and more held layers by 0.02 eV (0.8%), where the percentages are of those energies' mean size.", "method": "Plane-wave PAW DFT in our DFT code. rev-vdW-DF2 made the structures and vibrations, from starts that learned potentials proposed, and r²SCAN+rVV10, optB88-vdW and RPBE are single points on those structures. optB88-vdW is close kin to rev-vdW-DF2, so their agreement shows little, and RPBE has no dispersion, so it binds large fragments too weakly. A star marks what is adsorbed. Each fragment is alone in its cell on a clean face, where a film that grows is crowded and rough. Energies are electronic, with no zero-point energy unless they say so. The slab is W64, with its lowest 32 atoms held, in a cell of 1.14 nm² by 25 Å, with a dipole correction. Its k-mesh is 3×3 for structures and 3×3 for energies, which are extrapolated from a Gaussian smearing of 0.2 eV. Each energy had a search for lower electronic states. rev-vdW-DF2's also tested for a magnet, and the other methods have spin only where it found one. Wavenumbers are with the slab held still, so by the reduced mass the stretch of a bond to one of its atoms is too low, by up to about half where that atom is much the lighter. Reactants and products are each at their lowest found, and apart, from runs that aren't among those timed here. Atoms count as bonded within 1.22 times the sum of their covalent radii plus 0.1 Å, and hollows of different stacking aren't told apart.", "search": "The learned potential PET-MAD began 18 scans and 40 guesses with the bonds half made, and refined the lowest, which it also tried at 24 other places. Another learned potential climbed from 32 copies of the lowest tops. DFT tried 4 of the lowest paths, and a lower one may exist. Moves between sites and conformers are taken to be faster than the step. One calculator jumped between all these structures, which is the likely cause of any warning on its trajectory's energy.", "known_errors": ["Against 15 barriers of small molecules on Ru, Rh, Ir and NiAl, derived from measurements (three are those of functionals that match molecular beams, one of them RPBE), the mean absolute error was 0.41 eV (46% of the mean size) in rev-vdW-DF2, 0.50 (55%) in r²SCAN+rVV10, 0.35 (39%) in optB88-vdW and 0.16 (18%) in RPBE. On average rev-vdW-DF2 put the 7 from the gas 0.56 eV (77%) too low, the 5 splittings on the surface 0.29 eV (31%) too low and the 3 recombinations 0.28 eV (22%) too high. In rev-vdW-DF2, 29 differences between them of over 0.2 eV (0.87 on average) were 58% off, and 86% had the right sign. So rev-vdW-DF2 missed our pass mark (0.2 eV and 25%, with differences under 50% off and 85% right in sign). RPBE met it. Trends between faces are barely tested. No measured case had a halogen, a precursor or a large ligand, or was on Mo or a silicide.", "In all 26 whole reactions that were checked against tabulated enthalpies (of metal halides, carbonyls and RuO₄), all four methods put the way from the gaseous precursor to the film too far uphill, by a mean 1.6 to 1.9 eV a molecule (47% to 57% of the mean size). Their spread doesn't show this error, and how it's shared among the steps is unknown.", "A random 162 steps were searched again on PET-MAD alone, about three times as hard and from another seed. In rev-vdW-DF2 its top was over 0.1 eV lower (about 14% of a typical barrier) in 24, and that much higher in 11. Only 10 of the lower ones were converged saddles that lead to the products, and those were at most 0.5 eV lower.", "As a test of the program alone, VASP made r²SCAN+rVV10 single points on the same structures for 1099 steps of smaller fragments without spin. Its barriers differed from our DFT code's by a mean 0.004 eV (0.6% of their mean size), and by at most 0.03."], "outcome": "The top is a saddle that was converged on DFT's forces, with a negative curvature along its mode. DFT relaxations from its two sides gave the structures before and after it. Those could stop at 0.05 eV/Å, so either may be a shelf and no true minimum.", "top_above_the_reactants_eV": {"rev-vdW-DF2": 0.15, "r²SCAN+rVV10": 0.11, "optB88-vdW": 0.14, "RPBE": 0.1, "range": "0.05 eV, 40% of their mean size (0.04 eV without RPBE)"}, "reaction_energy_eV": {"rev-vdW-DF2": -0.89, "r²SCAN+rVV10": -0.94, "optB88-vdW": -0.87, "RPBE": -0.78, "range": "0.16 eV, 18% of their mean size (0.07 eV without RPBE)", "signs": "agree"}, "rates": {"about": "By transition-state theory, at kT/h over the highest in free energy of the top and the two sides, with no tunnelling, diffusion or count of equivalent paths. Where two fragments meet, a constant is per site, and is to be multiplied by both coverages. The adsorbate's atoms vibrate harmonically on a rigid slab, with imaginary modes and those under 50 cm⁻¹ raised to that, which understates the entropy of what is loosely bound.", "°C": [200, 300, 400], "forward": {"rev-vdW-DF2_zero_point_change_to_the_top_eV": -0.01, "rev-vdW-DF2_prefactor_over_the_top_at_300_°C_per_s": "6.6e+12", "log10_rate_constant_per_s": {"rev-vdW-DF2": [11.3, 11.6, 11.8], "r²SCAN+rVV10": [11.8, 12.0, 12.1], "optB88-vdW": [11.4, 11.7, 11.9], "RPBE": [11.9, 12.1, 12.2], "range": [0.6, 0.5, 0.4], "range_without_RPBE": [0.5, 0.4, 0.3]}}, "backward": {"rev-vdW-DF2_zero_point_change_to_the_top_eV": -0.02, "rev-vdW-DF2_prefactor_over_the_top_at_300_°C_per_s": "1.9e+13", "log10_rate_constant_per_s": {"rev-vdW-DF2": [2.3, 4.2, 5.6], "r²SCAN+rVV10": [2.3, 4.2, 5.6], "optB88-vdW": [2.7, 4.6, 5.9], "RPBE": [4.0, 5.7, 6.8], "range": [1.7, 1.5, 1.2], "range_without_RPBE": [0.4, 0.4, 0.3]}}}, "in_rev-vdW-DF2": {"apart": {"WO2Cl*": "W to 4 W; O to 1 W; O to 3 W", "WOCl*": "W to 4 W; Cl to 1 W; O to 1 W", "O*": "O to 3 W"}, "along_the_path": {"before": {"eV_against_the_top_on_the_structures_mesh": -0.15, "parting_W1–O4_Å": 2.21, "bonded": "W to 4 W; O to 1 W; O to 3 W"}, "top": {"eV_against_the_top_on_the_structures_mesh": 0.0, "parting_W1–O4_Å": 3.1, "bonded": "W to 4 W; O to 1 W; O to 3 W"}, "after": {"eV_against_the_top_on_the_structures_mesh": -0.78, "parting_W1–O4_Å": 3.66, "bonded": "W to 4 W; O to 1 W; O to 3 W"}}, "at_the_top": {"bonds_to_the_slab_Å": {"W1–W(s)": [2.58, 2.64, 2.81, 3.26], "O3–W(s)": [2.05], "O4–W(s)": [1.98, 2.06, 2.39]}, "own_bonds_Å": {"W1–Cl2": 2.28, "W1–O3": 1.81}, "bader_charge_e": -1.65, "bader_charges_e": {"W1": 0.98, "Cl2": -0.54, "O3": -0.99, "O4": -1.1}, "work_function_eV": {"clean": 5.02, "with_it": 5.2}, "d_band_centre_of_the_bonded_atoms_when_clean_eV": 0.0, "largest_move_of_a_slab_atom_Å": 0.17, "wavenumbers_cm-1": "165i 50 66 93 99 157 218 368 394 406 493 736", "structure_Å": "W1 0.00 0.00 2.11; Cl2 1.38 -0.78 3.75; O3 -1.48 1.04 2.19; O4 0.96 -2.81 1.22; W(s) 2.06 -1.49 0.07; W(s) 1.13 1.06 0.04; W(s) -0.73 -1.55 0.10; W(s) -1.70 1.09 0.15; W(s) 0.16 -4.18 0.03"}}, "run_times": ["a search for a fragment's poses with the learned potential PET-MAD (68 atoms): 320 s on 16 vCPUs (Intel Xeon).", "a search for a step's saddles with the learned potential PET-MAD (68 atoms): 819 s on 16 vCPUs (AMD EPYC).", "rev-vdW-DF2 search for a saddle and its ends in our DFT code, with the learned potential PET-MAD choosing the steps, 2 runs (68 atoms): 2,456 to 3,265 s each on 16 vCPUs (AMD EPYC, Intel Xeon).", "rev-vdW-DF2 relaxation of a slab in our DFT code (64 atoms): 78 s on 16 vCPUs (Intel Xeon).", "rev-vdW-DF2 single point on a slab in our DFT code, with a search for lower electronic states, 3 runs (64 to 68 atoms): 122 to 372 s each on 16 vCPUs (AMD EPYC, Intel Xeon).", "r²SCAN+rVV10 single point on a slab in our DFT code, with a search for lower electronic states, 2 runs (64 to 68 atoms): 151 to 491 s each on 16 vCPUs (AMD EPYC, Intel Xeon).", "optB88-vdW single point on a slab in our DFT code, with a search for lower electronic states, 2 runs (64 to 68 atoms): 45 to 204 s each on 16 vCPUs (AMD EPYC, Intel Xeon).", "RPBE single point on a slab in our DFT code, with a search for lower electronic states, 2 runs (64 to 68 atoms): 29 to 50 s each on 16 vCPUs (AMD EPYC).", "searches for saddles and their ends with a learned potential, and not DFT (68 atoms): 15 s on one shared H100.", "rev-vdW-DF2 force constants of an adsorbate by finite differences in our DFT code (68 atoms): 684 s on 16 vCPUs (AMD EPYC)."]}